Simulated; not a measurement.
{"formula": "TmHI2", "space_group": "R3m", "property": "refractive index and optical absorption", "method": {"name": "r²SCAN+rVV10 by independent particles, moved to HSE06's gap, without excitons, local fields, phonons or spin–orbit coupling", "program": "our DFT code", "known_error": "We have no test with 4f electrons held in the core, and in our tests on 54 other crystals with direct gaps over 1.2 eV, it missed the refractive index measured below the gap by 3% on average."}, "notes": ["The onsets share the error of HSE06's gap. In our tests on six semiconductors with 4f electrons in the core, HSE06's gap was narrower than the measured one, mostly an edge of absorption, by 0.35 eV on average and by up to 0.6.", "Coordinates of k are in the reciprocal axes of the conventional cell.", "The remaining notes are on the crystal's structure and ground state.", "Tm is calculated as trivalent, with its 4f electrons held in the core, so their moment and levels are left out. Its PAW file is pslibrary's, regenerated with an added f projector that was set by agreement with VASP.", "Tm's empty 4f level may really lie below the conduction band, and narrow the gap.", "The gap in r²SCAN+rVV10 is usually too narrow, unless a real 4f level lies inside it.", "With spin–orbit coupling a gap in r²SCAN+rVV10 is usually too narrow, so it needn't be nearer the real one than the gap without.", "The ground state's values with spin–orbit coupling are our DFT code's without it, plus the changes that VASP finds in r²SCAN, since our DFT code can't add it with our PAW files that hold 4f electrons in the core."], "caution": "Some of these results are doubtful; see the notes after them.", "values": {"refractive_index_at_long_wavelengths": 2.33, "electronic_permittivity": 5.43, "refractive_index_at_589_nm": 2.44, "refractive_index_at_589_nm_by_polarisation": {"across c": 2.45, "along c": 2.41}, "birefringence_at_long_wavelengths": 0.027, "birefringence_at_589_nm": 0.042, "abbe_number": 17, "onset_of_direct_absorption_at_1_per_μm_eV": 4.1, "onset_above_band_gap_eV": 0.41, "onset_of_direct_absorption_at_10_per_μm_eV": 4.15, "direct_absorption_at_589_nm_per_μm": 0, "efficiency_of_an_ideal_solar_cell_0.5_μm_thick_by_direct_absorption_percent": 0.0}, "structure": {"cell": {"a": 3.92, "c": 23.048}, "sites": [["Tm", "3a", 0, 0, 0], ["H", "3a", 0, 0, 0.3333], ["I", "3a", 0, 0, 0.5763], ["I", "3a", 0, 0, 0.757]], "relaxed_in": "r²SCAN+rVV10", "starting_structure": "a calculated one from the Alexandria database"}, "ground_state": {"method": "r²SCAN+rVV10", "program": "our DFT code", "energy_above_hull_meV_per_atom": 0, "magnetic_order_without_4f_moments": "none"}, "notes_on_the_results": {"notes": ["Every transition is moved up by 0.39 eV, which makes the least direct gap 3.99 eV, as in HSE06. The band gap in HSE06 is 3.69 eV, and without phonons nothing is absorbed between the two.", "The transition across r²SCAN+rVV10's least direct gap, at the zone-boundary point k = (0, 0, 1.5), is forbidden or nearly so: its Kane energy 2|p|²/m is under 0.01 eV. The first transition at that point whose mean Kane energy is 1 eV or more lies 0.17 eV higher.", "The polarisations' onsets lie close together: their spread, from where one reaches 1 per μm to where all do, is 0.05 eV.", "Up to 11 eV, the mean ε₂, smoothed by 0.1 eV, has peaks of 11 at 6.1 eV and 12 at 6.7 eV.", "Local fields would lower the index and the absorption most for light polarised perpendicular to its layers. In our tests on four layered semiconductors, that index less the one within the layers was 0.2 to 0.6 too high, so a large birefringence may be half the real one, and a small one many times too small or of the wrong sign. If p, d or f levels of I form a band edge, spin–orbit coupling mixes them, which can brighten a weak or forbidden transition, though not one that parity forbids. The 4f electrons of Tm are held in the core, so every transition from or to them is missing, and the real crystal can absorb light below these onsets.", "Spin–orbit coupling, which is left out, narrows the least direct gap by an estimated 0.19 eV, and may move the onsets by as much.", "The remaining notes are on the crystal's structure and ground state.", "The ground state's band edges weren't searched for again with spin–orbit coupling, so its gap with that may be too wide."]}, "run_times": {"this_property": ["Our DFT code, HSE06 single point with band energies (4 atoms, 50 k-points, bands at 3 k-points): 18 s on 16 vCPUs (Intel Xeon).", "Our DFT code, r²SCAN+rVV10 single point with independent-particle optics (4 atoms, 196 k-points, 48 bands, k·p interpolation between the k-points): 29 s on 4 vCPUs (Intel Xeon).", "Our DFT code, r²SCAN+rVV10 single point with independent-particle optics (4 atoms, 196 k-points, 1 k-point for the optics, 16 empty bands): 20 s on 4 vCPUs (Intel Xeon).", "Together these used 8.1 vCPU-minutes."]}}